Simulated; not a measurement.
{"formula": "Ca2Pd4GaSi3", "space_group": "P-4m2", "property": "orbital make-up of the electronic states", "method": {"name": "r²SCAN, with Löwdin's projections of the states", "program": "our DFT code", "known_error": "In our tests on 61 crystals, our DFT code and VASP agreed within 0.05 eV on a centre and 1 point on a share nine times in ten, but another choice of orbitals often changes a share by 10 to 60% of itself, and typically moves a centre by 0.1 eV, or by 0.3 for an early metal's d and 0.7 for a metal's p."}, "notes": ["Our DFT code projects the states on free atoms' orbitals, made orthogonal by Löwdin's method, and our own script averages over energy, so counts and shares are approximate.", "A shell's centre is the mean energy of the middle 80% of its filled states, over all its element's atoms, and its marks are the means around their 10% and 90% points. Its count includes its share of the bonds, so a formally empty shell has one too.", "Energies are from the Fermi level, and states are counted down to −12 eV, or −17 for Ga 4s, Ga 4p and Si 3p. A shell may have gaps between its marks, so its centre is a mean and needn't be a level. Weight in a distant band can pull a mark far out, and the centre too.", "Densities of states are of both spins, and are converged to about 5%, except beside narrow peaks and in dips. Those at the Fermi level are averaged over about 0.1 eV, so beside a steep edge they take in its tail.", "The rest of the states lies in shells that aren't named, such as most elements' outer s, or in no orbital, as between the atoms. Most metals' empty p shells aren't projected on, so their neighbours' counts and shares take in part of that weight.", "The empty d shell of Ca is projected on for the shares, and not for the counts.", "The d shell of Ca is wide enough to take in part of the neighbours' states, so its weight at the Fermi level can be too high."], "values": {"filled_shells": {"Pd 4d": {"electrons_per_atom": 9.3, "centre_eV": -3.97, "lower_mark_eV": -5.6, "upper_mark_eV": -2.3}, "Ga 4s": {"electrons_per_atom": 1.3, "centre_eV": -6.66, "lower_mark_eV": -9.6, "upper_mark_eV": -1.6}, "Ga 4p": {"electrons_per_atom": 2.3, "centre_eV": -3.28, "lower_mark_eV": -7.9, "upper_mark_eV": -0.4}, "Si 3p": {"electrons_per_atom": 3.0, "centre_eV": -3.31, "lower_mark_eV": -5.8, "upper_mark_eV": -0.4}}, "states_at_the_fermi_level_per_eV_per_atom": 0.46, "mean_states_per_eV_per_atom_in_ranges_from_the_fermi_level": {"−1.5 to 0 eV": 0.44, "−0.3 to 0 eV": 0.51, "0 to 0.3 eV": 0.46, "0 to 1.5 eV": 0.37}, "shares_at_the_fermi_level_percent": {"Si 3p": 35, "Pd 4d": 23, "Ca 3d": 18, "Ga 4p": 11, "Ga 4s": 1, "the rest": 12}, "states_at_the_fermi_level_per_eV_per_atom_of_its_element": {"Ca 3d": 0.42, "Pd 4d": 0.26, "Ga 4s": 0.049, "Ga 4p": 0.49, "Si 3p": 0.54}}, "structure": {"cell": {"a": 4.198, "c": 10.068}, "sites": [["Ca", "2g", 0, 0.5, 0.2508], ["Pd", "1a", 0, 0, 0], ["Pd", "1b", 0.5, 0.5, 0], ["Pd", "2g", 0, 0.5, 0.6362], ["Ga", "1c", 0.5, 0.5, 0.5], ["Si", "1d", 0, 0, 0.5], ["Si", "2g", 0, 0.5, 0.8743]], "relaxed_in": "r²SCAN", "starting_structure": "a calculated one from the Alexandria database"}, "ground_state": {"method": "r²SCAN", "program": "our DFT code", "energy_above_hull_meV_per_atom": 30, "magnetic_order": "none"}, "notes_on_the_results": {"notes": ["Within 1.5 eV of the Fermi level the density of states, per eV and atom and averaged over about 0.1 eV, is highest (0.62) at −0.50 eV. Within 1.5 eV of the Fermi level it is lowest (0.31) at +1.35 eV."]}, "run_times": {"this_property": ["Our DFT code, r²SCAN single point with density of states, 2 runs (10 atoms, 324 k-points, 1,792-point k-mesh for the density of states): 29 to 30 s each on 16 vCPUs (AMD EPYC).", "Of these, the runs added for the analysis of the shells (methods run: r²SCAN) used 7.7 vCPU-minutes.", "Of these, the runs added for the analysis of the Fermi level (methods run: r²SCAN) used 8.0 vCPU-minutes.", "A calculation may also rest on runs that weren't added for it."]}}